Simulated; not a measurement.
{"reaction": "B(OtBu)3 → B(OH)(OtBu)2 + Me2C=CH2", "what": "Loss of an alkene from OtBu in tris(tert-butoxy)borane, in the gas", "ligands": {"OtBu": "tert-butoxo", "OH": "hydroxo"}, "about": "Each species is calculated as one uncharged molecule in vacuum, in its lowest form found, whatever its form in a real solid, liquid or vapour. Molecules are chosen to fill series, and some have never been made.", "series": ["Loss of an alkene from OtBu in M(OtBu)3, in the gas", "Loss of an alkene from X in BX3, in the gas", "Loss of an alkene from OtBu in B(OtBu)Z2, in the gas"], "method": {"program": "The DFT code, in Gaussian basis sets, with all electrons and scalar relativity (X2C).", "structures": "Shapes, conformers and spins were searched with the learned potential OrbMol-v2. The lowest few of each spin were then relaxed in PBE0-D3(BJ), which also gave the harmonic vibrations. That used x2c-TZVPPall on C and H, and the energies' basis on other atoms.", "energies": "Single points on those structures, each with a search for lower electronic states, in x2c-TZVPPall (quadruple zeta from K on) with added diffuse functions, and with no counterpoise correction. Open shells are unrestricted, and so is a singlet where that lowers it. Each species has the spin that is lowest in ωB97M-V, which is the main method. ωB97M(2) is a double hybrid.", "CCSD(T)": "On restricted Hartree–Fock orbitals, in x2c-TZVPPall, plus MP2's change on going to x2c-QZVPPall with added diffuse functions. Hf to Hg instead have cc-pwCVTZ-PP and cc-pwCVQZ-PP, with core potentials. The valence is correlated, with any shells just under it, and the rest is frozen. It isn't extrapolated to a complete basis.", "thermal_terms": "An ideal gas at 1 bar, of rigid rotors with PBE0-D3(BJ)'s unscaled harmonic vibrations. The entropy of modes under about 100 cm⁻¹ is damped by Grimme's formula. Only one conformer counts, so entropies and free energies of floppy molecules are rough. All the methods share these terms, and the spin–orbit shift.", "charges_and_bond_orders": "Intrinsic charges and spin populations come from the DFT code's own form of intrinsic atomic orbitals, and bond orders are Wiberg–Mayer indices in similar orbitals.", "spin_orbit_coupling": "Only degenerate radicals' first-order lowering is counted, from their PBE0 orbitals, or for a free atom from the DFT code's built-in PBE atom."}, "check_against_measurements": "This kind of step is unchecked, as the check had no such case. On 16 measured enthalpies of reductive elimination (of H2, CH4, SiH4 or a halogen, mostly from groups 13 and 14), ωB97M-V is off by a mean of 11 kJ/mol (3.7%), and passes the marks that were set beforehand.", "check_of_the_search": "Of 139 random reactions that were searched again, with 2.5 times the effort and other random starts, 0 of 263 species and 2 of 32 saddles came out over 4 kJ/mol lower. The largest fall in a barrier was 41 kJ/mol (13%). The reaction enthalpies moved by a mean of 0.1 kJ/mol (0.04%). That leaves out 1 whose repeat hadn't ended.", "products_less_reactants": {"enthalpy_at_298_K_kJ_per_mol": {"ωB97M-V": 60.7, "PBE0-D3(BJ)": 61.1, "r²SCAN-D4": 59.5, "ωB97M(2)": 60.8, "CCSD(T)": 57.2}, "agreement": "The 5 values agree on its sign. They span 4 kJ/mol, or 7% of ωB97M-V's.", "its_parts_kJ_per_mol": {"ωB97M-V electronic energy": 68.8, "spin–orbit shift": 0.0, "PBE0-D3(BJ) zero-point energy": -9.6, "heating to 298 K": 1.5}, "PBE0-D3(BJ)_entropy_at_298_K_J_per_mol_K": 198, "ωB97M-V_Gibbs_energy_at_1_bar_kJ_per_mol": {"298 K": 2, "500 K": -40, "700 K": -82}, "D3(BJ)_dispersion's_part_of_PBE0's_value_kJ_per_mol": 19.3}, "barrier": {"path": "One step, in the reactant's spin, in which a hydrogen moves from the alkyl group's second carbon to the ligand's donor atom, whose bond to that group breaks. No other mechanism was searched, and one may be faster.", "search": "It's the lowest found in 48 tries with the learned potential OrbMol-v2, refined in PBE0-D3(BJ). Only the potential's own saddle, which lies close by, was followed downhill to both sides.", "check_against_measurements": "This kind of step is unchecked, as the check had no such case. A check on 9 measured activation energies (of β-hydride elimination from alkyls of B, Al and Ga, and of the decay of SiH4, Si2H6 and GeH4) missed its marks, as only 5 gave a saddle in PBE0. With ωB97M-V added for such saddles, 9 of the same cases give one, and ωB97M-V is off by a mean of 10 kJ/mol (6.3%), and most on Si2H6, whose saddle lies under its products. Its changes between like molecules are 83% off, and too few are clear for a verdict.", "from_the_separate_reactants_to_the_saddle_without_tunnelling": {"enthalpy_at_298_K_kJ_per_mol": {"ωB97M-V": 240.1, "PBE0-D3(BJ)": 232.3, "r²SCAN-D4": 216.2, "ωB97M(2)": 243.7, "CCSD(T)": 249.3}, "agreement": "The 5 values agree on its sign. They span 33 kJ/mol, or 14% of ωB97M-V's.", "its_parts_kJ_per_mol": {"ωB97M-V electronic energy": 260.7, "spin–orbit shift": 0.0, "PBE0-D3(BJ) zero-point energy": -22.4, "heating to 298 K": 1.8}, "PBE0-D3(BJ)_entropy_at_298_K_J_per_mol_K": 25, "ωB97M-V_Gibbs_energy_at_1_bar_kJ_per_mol": {"298 K": 232, "500 K": 228, "700 K": 224}, "D3(BJ)_dispersion's_part_of_PBE0's_value_kJ_per_mol": 2.0}, "saddle_in_PBE0-D3(BJ)": {"imaginary_wavenumber_cm⁻¹": 1368, "breaking": [{"bond": "C–H", "length_Å": 1.27, "order": 0.49}, {"bond": "O–C", "length_Å": 2.208, "order": 0.22}], "forming": [{"bond": "O–H", "length_Å": 1.376, "order": 0.27}], "moving_hydrogen's_intrinsic_charge_e": 0.34, "centre's_intrinsic_charge_e": 0.62, "atoms_Å": "B 0.000 0.000 0.000; C 1.849 -1.723 -1.718; C 0.414 -1.345 -2.056; C -0.311 -2.541 -2.653; C 0.368 -0.171 -3.024; O -0.306 -1.032 -0.865; H 2.372 -0.878 -1.271; H 2.384 -2.032 -2.619; H 1.860 -2.554 -1.010; H 0.169 -2.862 -3.580; H -1.349 -2.283 -2.871; H -0.305 -3.376 -1.951; H -0.669 0.092 -3.241; H 0.859 -0.433 -3.964; H 0.865 0.698 -2.596; C -3.033 -0.509 0.424; C -1.948 -0.613 1.487; C -1.553 -2.064 1.728; C -2.439 0.009 2.786; O -0.810 0.162 1.118; H -2.696 -0.950 -0.513; H -3.936 -1.029 0.751; H -3.285 0.539 0.248; H -1.200 -2.524 0.807; H -0.757 -2.115 2.474; H -2.408 -2.633 2.100; H -3.321 -0.514 3.160; H -1.658 -0.040 3.547; H -2.699 1.058 2.627; C 2.819 2.584 0.182; C 1.799 2.498 1.142; C 0.595 3.354 1.058; C 1.974 1.687 2.367; O 1.003 0.872 -0.122; H 2.791 3.410 -0.520; H 2.136 1.630 -0.306; H 3.799 2.199 0.442; H 0.755 4.213 1.721; H 0.437 3.727 0.048; H -0.287 2.813 1.398; H 2.765 0.949 2.252; H 2.257 2.371 3.176; H 1.041 1.195 2.639"}}, "rates": {"method": "Transition-state theory for this one path, with no tunnelling or recrossing. It's capped where the step or its reverse would outrun the collisions of hard spheres 5 Å across. It's the forward rate alone, in the high-pressure limit, so a small molecule at a reactor's pressure can be far slower, and a surface far faster. The rates aren't checked against measurements, and an error of 10 kJ/mol changes one 8-fold at 300 °C. The methods share their entropies, whose error can be tenfold too, and isn't in the spread.", "200 °C": {"log10_of_the_rate_per_s": {"ωB97M-V": -12.3, "PBE0-D3(BJ)": -11.4, "r²SCAN-D4": -9.6, "ωB97M(2)": -12.7, "CCSD(T)": -13.3}, "spread_across_methods_in_powers_of_ten": 3.7, "in_ωB97M-V": {"set_by": "the saddle", "ΔH_kJ_per_mol": 241, "log10_of_the_prefactor_of_exp(−ΔH/RT)_per_s": 14.3}}, "300 °C": {"log10_of_the_rate_per_s": {"ωB97M-V": -7.6, "PBE0-D3(BJ)": -6.9, "r²SCAN-D4": -5.4, "ωB97M(2)": -7.9, "CCSD(T)": -8.4}, "spread_across_methods_in_powers_of_ten": 3.0, "in_ωB97M-V": {"set_by": "the saddle", "ΔH_kJ_per_mol": 241, "log10_of_the_prefactor_of_exp(−ΔH/RT)_per_s": 14.4}}, "400 °C": {"log10_of_the_rate_per_s": {"ωB97M-V": -4.3, "PBE0-D3(BJ)": -3.7, "r²SCAN-D4": -2.4, "ωB97M(2)": -4.6, "CCSD(T)": -5.0}, "spread_across_methods_in_powers_of_ten": 2.6, "in_ωB97M-V": {"set_by": "the saddle", "ΔH_kJ_per_mol": 241, "log10_of_the_prefactor_of_exp(−ΔH/RT)_per_s": 14.4}}}, "species": [{"species": "B(OtBu)3", "name": "tris(tert-butoxy)borane", "formula": "C12H27BO3", "spin": "singlet", "starts_relaxed": {"by the learned potential": 48, "by DFT, until clearly higher": 1}, "in_PBE0-D3(BJ)": {"bonds_to_the_centre": [{"ligand": "OtBu", "count": 3, "distances_Å": {"B–O": 1.365}, "bond_order": 1.08, "relaxed_force_constant_N_per_m": 587, "ligand's_intrinsic_charge_e": -0.21}], "angles_degrees": {"O–B–O": [120]}, "centre's_charge_e": {"intrinsic": 0.64, "Bader": 2.38}, "dipole_moment_D": 0.0, "highest_filled_level_eV": -7.86, "orbital_gap_eV": 7.63, "zero_point_energy_kJ_per_mol": 1010.4, "entropy_at_298_K_J_per_mol_K": 583, "strongest_harmonic_infrared_bands_[cm⁻¹,km/mol]": [[1221, 542], [1387, 538], [1403, 502], [1421, 510], [3138, 151]], "atoms_Å": "B 0.000 0.000 0.000; C 1.931 -2.171 -1.028; C 0.700 -1.649 -1.754; C -0.065 -2.803 -2.381; C 1.075 -0.631 -2.819; O -0.218 -1.071 -0.818; H 2.489 -1.354 -0.574; H 2.585 -2.695 -1.729; H 1.636 -2.874 -0.247; H 0.552 -3.318 -3.119; H -0.965 -2.436 -2.876; H -0.362 -3.521 -1.615; H 0.176 -0.245 -3.302; H 1.699 -1.099 -3.583; H 1.625 0.202 -2.383; C -3.066 -0.025 -0.317; C -2.299 -0.126 0.993; C -2.209 -1.566 1.473; C -2.962 0.738 2.054; O -0.986 0.428 0.841; H -2.602 -0.639 -1.086; H -4.095 -0.360 -0.175; H -3.088 1.011 -0.659; H -1.736 -2.196 0.721; H -1.626 -1.619 2.394; H -3.208 -1.956 1.678; H -3.980 0.396 2.247; H -2.397 0.692 2.986; H -3.000 1.778 1.726; C 0.707 2.966 0.453; C 1.600 1.773 0.763; C 1.563 1.424 2.243; C 3.027 2.063 0.330; O 1.204 0.642 -0.023; H 1.068 3.851 0.981; H -0.319 2.771 0.759; H 0.722 3.177 -0.618; H 1.954 2.254 2.834; H 0.545 1.214 2.567; H 2.183 0.546 2.436; H 3.062 2.285 -0.738; H 3.429 2.919 0.875; H 3.665 1.199 0.523"}}, {"species": "B(OH)(OtBu)2", "name": "bis(tert-butoxy)(hydroxy)borane", "formula": "C8H19BO3", "spin": "singlet", "starts_relaxed": {"by the learned potential": 40, "by DFT, until clearly higher": 1}, "in_PBE0-D3(BJ)": {"bonds_to_the_centre": [{"ligand": "OH", "count": 1, "distances_Å": {"B–O": 1.375}, "bond_order": 1.07, "relaxed_force_constant_N_per_m": 582, "ligand's_intrinsic_charge_e": -0.24}, {"ligand": "OtBu", "count": 2, "distances_Å": {"B–O": 1.365}, "bond_order": 1.09, "relaxed_force_constant_N_per_m": 594, "ligand's_intrinsic_charge_e": -0.22}], "angles_degrees": {"O–B–O": [117, 122]}, "centre's_charge_e": {"intrinsic": 0.67, "Bader": 2.38}, "dipole_moment_D": 0.43, "highest_filled_level_eV": -7.96, "orbital_gap_eV": 7.72, "zero_point_energy_kJ_per_mol": 717.6, "entropy_at_298_K_J_per_mol_K": 491, "strongest_harmonic_infrared_bands_[cm⁻¹,km/mol]": [[1220, 284], [1389, 370], [1398, 298], [1456, 548], [3138, 126]], "atoms_Å": "B 0.000 0.000 0.000; O -0.116 -1.366 0.100; H -0.096 -1.633 1.020; C -0.978 2.815 0.766; C 0.249 2.112 1.326; C 1.522 2.595 0.646; C 0.341 2.332 2.826; O 0.117 0.692 1.171; H -0.918 3.887 0.963; H -1.055 2.664 -0.310; H -1.881 2.430 1.242; H 2.385 2.054 1.037; H 1.669 3.659 0.839; H 1.469 2.441 -0.431; H -0.558 1.958 3.319; H 1.203 1.803 3.234; H 0.445 3.394 3.052; C -1.449 -0.705 -2.614; C -0.118 0.020 -2.497; C -0.063 1.180 -3.477; C 1.051 -0.924 -2.733; O -0.002 0.632 -1.203; H -2.271 -0.017 -2.408; H -1.576 -1.095 -3.625; H -1.503 -1.537 -1.913; H -0.883 1.875 -3.288; H 0.879 1.721 -3.372; H -0.143 0.819 -4.503; H 1.012 -1.321 -3.749; H 1.996 -0.390 -2.612; H 1.026 -1.758 -2.033"}}, {"species": "Me2C=CH2", "name": "isobutene", "formula": "C4H8", "smiles": "C=C(C)C", "spin": "singlet"}], "run_times": ["search over shapes, conformers and spins, with the learned potential OrbMol-v2, 3 runs (12 to 43 atoms): 18 to 226 s each on 4 vCPUs (AMD EPYC, Intel Xeon).", "PBE0-D3(BJ) relaxations and vibrations, in the DFT code, 2 runs (31 to 43 atoms): 131 to 307 s each on 16 vCPUs (AMD EPYC).", "single points in four functionals, with PBE0's charges and bond orders, in the DFT code, 3 runs (31 to 43 atoms): 106 to 378 s each on 16 vCPUs (AMD EPYC).", "PBE0-D3(BJ) relaxations and vibrations, in the DFT code (12 atoms): 16 s on 4 vCPUs (AMD EPYC).", "single points in four functionals, with PBE0's charges and bond orders, in the DFT code (12 atoms): 53 s on 4 vCPUs (AMD EPYC).", "CCSD(T) in a triple-zeta basis, and MP2 in a quadruple-zeta one, in the DFT code, 3 runs (31 to 43 atoms): 46 to 115 s each on one H200.", "CCSD(T) in a triple-zeta basis, and MP2 in a quadruple-zeta one, in the DFT code (12 atoms): 16 s on 8 vCPUs (AMD EPYC).", "search for the saddle point, with the learned potential OrbMol-v2 (43 atoms): 1,611 s on 4 vCPUs (AMD EPYC).", "PBE0-D3(BJ) saddle search and vibrations, in the DFT code (43 atoms): 276 s on 16 vCPUs (AMD EPYC)."]}